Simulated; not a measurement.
{"formula": "V2Co3Ga2", "space_group": "R-3m", "property": "electric field gradients and quadrupole couplings", "method": {"name": "r²SCAN", "program": "dft", "known_error": "In our tests on 74 crystals, none a known magnet or with a U, 83 quadrupole couplings lay typically 10% from the measured ones, but small ones can be far off, and in four salts with nearly degenerate d orbitals Fe's Mössbauer splittings were mostly 1.6 to 3 times too large."}, "notes": ["The gradients are for atoms at rest. Vzz is the tensor's principal value of largest size. A coupling is the size of eQVzz/h, for the isotope's tabulated quadrupole moment Q (Stone, IAEA, INDC(NDS)-0833, 2021). A site's number counts its element's sites in the structure's order.", "The gradients are those of the magnetic state, whose order, uneven filling of the orbitals or slight distortion can give a site a gradient or an asymmetry that the structure's symmetry forbids. Where it makes a site's atoms differ, the largest is given. An NQR line leaves out the hyperfine field of that order, which would split it.", "The remaining notes are on the crystal's structure and ground state.", "r²SCAN puts the magnetic metals Cr, Fe and Co too low in energy beside many of their compounds, so one that has been made can seem unstable, most of all where that element is among its competing phases.", "r²SCAN can give a metal moments that are too large, or that the real one lacks, and can choose the wrong order."], "caution": "Some of these results are doubtful; see the notes after them.", "values": {"sites": {"V": {"Vzz_1e21_V_per_m2": 6.2, "asymmetry": 0.0, "isotope": "51V", "quadrupole_coupling_size_MHz": 7.79, "highest_NQR_line_MHz": 1.67}, "Co1": {"Vzz_1e21_V_per_m2": 1.12, "asymmetry": 0.0, "isotope": "59Co", "quadrupole_coupling_size_MHz": 11.4, "highest_NQR_line_MHz": 2.44}, "Co2": {"Vzz_1e21_V_per_m2": 0.98, "asymmetry": 0.0, "isotope": "59Co", "quadrupole_coupling_size_MHz": 9.93, "highest_NQR_line_MHz": 2.13}, "Ga": {"Vzz_1e21_V_per_m2": -3.8, "asymmetry": 0.0, "Vzz_axis": "along c (towards a neighbouring Co)", "isotope": "69Ga", "quadrupole_coupling_size_MHz": 15.7, "highest_NQR_line_MHz": 7.86}}}, "structure": {"cell": {"a": 4.02, "c": 19.165}, "sites": [["V", "6c", 0, 0, 0.3827], ["Co", "3a", 0, 0, 0], ["Co", "6c", 0, 0, 0.2609], ["Ga", "6c", 0, 0, 0.1302]], "relaxed_in": "r²SCAN", "starting_structure": "a calculated one from the Alexandria database"}, "ground_state": {"method": "r²SCAN", "program": "dft", "energy_above_hull_meV_per_atom": 128, "magnetic_order": "ferrimagnetic"}, "notes_on_the_results": {"notes": ["By Löwdin's projections, Ga's p orbital along the axis of Vzz holds 0.91 electrons, and the two across it 0.81 each on average. These counts move charge from anions to cations, so they compare only between sites with like neighbours, and to about 0.03 electron. In our tests an imbalance of under 0.2 electron followed the gradient poorly.", "At V, Co1 and Co2, a coarser mesh of k-points may change the gradient by up to a quarter, or by 0.04 × 10²¹ V/m² where it is small."]}, "run_times": {"this_property": ["r²SCAN single point with electric field gradients, 2 runs (7 atoms, spin-polarised): 43 s (2,048 k-points) and 82 s (5,324 k-points) on 16 vCPUs (Intel Xeon).", "r²SCAN single point (7 atoms, 1,350 k-points, spin-polarised): 42 s on 16 vCPUs (Intel Xeon).", "Together these used 45 vCPU-minutes."]}}